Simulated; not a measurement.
{"formula": "SrSF", "space_group": "Cmce", "property": "orbital make-up of the electronic states", "method": {"name": "r²SCAN, with Löwdin's projections of the states", "program": "our DFT code", "known_error": "In our tests on 61 crystals, our DFT code and VASP agreed within 0.05 eV on a centre and 1 point on a share nine times in ten, but another choice of orbitals often changes a share by 10 to 60% of itself, and typically moves a centre by 0.1 eV, or by 0.3 for an early metal's d and 0.7 for a metal's p."}, "notes": ["Our DFT code projects the states on free atoms' orbitals, made orthogonal by Löwdin's method, and our own script averages over energy, so counts and shares are approximate.", "A shell's centre is the mean energy of the middle 80% of its filled states, over all its element's atoms, and its marks are the means around their 10% and 90% points. Its count includes its share of the bonds, so a formally empty shell has one too.", "What a shell has below the lowest energy that is counted, as in the 2s bands of N, O and F, is left out, so its count can be short.", "Energies are from the valence-band top, and states are counted down to −12 eV. A shell may have gaps between its marks, so its centre is a mean and needn't be a level. Weight in a distant band can pull a mark far out, and the centre too.", "The shares of the highest filled and the lowest empty state are means over any states that are degenerate with them. Those within 0.3 eV can differ, since a flatter band nearby can outweigh that state.", "The rest of the states lies in shells that aren't named, such as most elements' outer s, or in no orbital, as between the atoms. Most metals' empty p shells aren't projected on, so their neighbours' counts and shares take in part of that weight.", "The empty d shell of Sr is projected on for the shares, and not for the counts.", "The d shell of Sr is wide enough to take in part of the neighbours' states, so its weight in the filled states can be too high.", "The remaining notes are on the crystal's structure and ground state.", "The gap in r²SCAN is typically 20 to 30% too narrow, by our tests."], "values": {"filled_shells": {"S 3p": {"electrons_per_atom": 4.7, "centre_eV": -3.11, "lower_mark_eV": -5.4, "upper_mark_eV": -1.2}, "F 2p": {"electrons_per_atom": 5.8, "centre_eV": -5.94, "lower_mark_eV": -6.4, "upper_mark_eV": -5.5}}, "shares_within_0.3_eV_of_the_valence_band_top_percent": {"S 3p": 90, "Sr 4d": 8, "the rest": 1}, "shares_within_0.3_eV_of_the_conduction_band_bottom_percent": {"S 3p": 57, "Sr 4d": 20, "F 2p": 1, "the rest": 22}, "shares_of_the_highest_filled_state_percent": {"S 3p": 92, "Sr 4d": 7, "the rest": 1}, "shares_of_the_lowest_empty_state_percent": {"S 3p": 56, "Sr 4d": 21, "the rest": 23}}, "structure": {"cell": {"a": 13.201, "b": 6.047, "c": 6.042}, "sites": [["Sr", "8d", 0.1489, 0, 0], ["S", "8f", 0, 0.1234, 0.3766], ["F", "8e", 0.25, 0.2573, 0.25]], "relaxed_in": "r²SCAN", "starting_structure": "a calculated one from the Alexandria database"}, "ground_state": {"method": "r²SCAN", "program": "our DFT code", "energy_above_hull_meV_per_atom": 13, "magnetic_order": "none"}, "run_times": {"this_property": ["Our DFT code, r²SCAN single point with density of states, 2 runs (12 atoms, 100 k-points, 900-point k-mesh for the density of states): 18 to 20 s each on 16 vCPUs (AMD EPYC).", "Of these, the runs added for the analysis of the shells (methods run: r²SCAN) used 4.8 vCPU-minutes.", "Of these, the runs added for the analysis of the band edges (methods run: r²SCAN) used 5.3 vCPU-minutes.", "A calculation may also rest on runs that weren't added for it."]}}